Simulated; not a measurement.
{"formula": "TiNb3", "space_group": "Fm-3m", "property": "magnetic ground state among collinear orders", "method": {"name": "r²SCAN", "program": "dft", "known_error": "On metals with no moment on V to Ni or in an f shell in our tests, it told rightly whether a magnet has a net moment or is an antiferromagnet in 4 of 7, gave moments to 7 of 18 that have no magnetic order, and made weak magnets' moments several times too large. Its competing phases and elements may have used any of our builds. Put on one zero, their energies agreed within 0.13 meV per atom in nine of ten, but about one magnetic run in fifty ended in another state."}, "notes": ["The moments are spins alone, and a site's is that within a sphere whose radius is about 0.4 of its atom's shortest bond.", "A label such as Nb1 counts that element's sites, in the structure's order.", "r²SCAN can give a metal moments that are too large, or that the real one lacks, and can choose the wrong order."], "caution": "Some of these results are doubtful; see the notes after them.", "values": {"magnetic_order": "ferromagnetic", "kind_of_order_is_decided_in_this_method": true, "net_moment_μB_per_formula_unit": 1.31, "magnetisation_T": 0.21, "site_moments_μB": {"Ti": 0.69, "Nb1": -0.16, "Nb2": 0.21}, "spin_polarisation_at_fermi_level_percent": -2, "list_of_orders": [{"order": "parallel spins", "energy_meV_per_magnetic_atom": 0}, {"order": "spins opposed in 1/4 of the Ti–Ti pairs at 4.66 Å", "energy_meV_per_magnetic_atom": 19.8}, {"order": "spins opposed in half of the Ti–Ti pairs at 4.66 Å", "energy_meV_per_magnetic_atom": 21}, {"order": "spins opposed in 2/3 of the Ti–Ti pairs at 4.66 Å (0.2 μB on Ti)", "energy_meV_per_magnetic_atom": 50}]}, "structure": {"cell": {"a": 6.584}, "sites": [["Ti", "4a", 0, 0, 0], ["Nb", "4b", 0.5, 0.5, 0.5], ["Nb", "8c", 0.25, 0.25, 0.25]], "relaxed_in": "r²SCAN", "starting_structure": "a calculated one from the Open Quantum Materials Database"}, "ground_state": {"method": "r²SCAN", "program": "dft", "energy_above_hull_meV_per_atom": 43}, "notes_on_the_results": {"notes": ["By their coarse meshes of k-points, the list's energies can be several meV off.", "The polarisation is averaged over about 0.1 eV, and is negative since it favours the minority spin.", "This is the lowest state found from six collinear starts. The list's distances and energies, per Ti, are from rougher runs with fewer k-points, on the structure relaxed from parallel spins. With the two compared states relaxed and with the full k-points, the best other state (spins opposed in half of the pairs at 4.66 Å) lies 7.0 meV per Ti higher. The list leaves out the state without moments, which lies at +51.", "The best other state, which lay at +21 meV per Ti in the rougher runs, has relaxed into a structure that differs from the ground state's by a strain of up to 2.1%. A start with parallel spins that is relaxed from there reaches no clearly lower form."]}}